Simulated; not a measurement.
{"formula": "ReTeSCl4", "space_group": "I-4", "property": "electric field gradients and quadrupole couplings", "method": {"name": "r²SCAN+rVV10", "program": "dft", "known_error": "In our tests on 74 crystals, 83 quadrupole couplings of various elements lay typically 10% from the measured ones, and within 25% four times in five, though small ones can be far off."}, "notes": ["The gradients are for atoms at rest. Vzz is the tensor's principal value of largest size. A coupling is the size of eQVzz/h, for the isotope's tabulated quadrupole moment Q (Stone, IAEA, INDC(NDS)-0833, 2021). A site's number counts its element's sites in the structure's order. The gradients are calculated with harder PAW data than usual, which can change the gradients at elements other than Re by about a tenth.", "Spin–orbit coupling is left out, which can move the gradients at and beside Re and Te. In our tests it moved some heavy elements' by next to nothing, and Bi's in Bi₂Se₃ by over half.", "The remaining notes are on the crystal's structure and ground state.", "In a crystal of molecules, the gap in r²SCAN+rVV10 was typically 35 to 45% narrower than by G₀W₀ in our tests.", "With spin–orbit coupling a gap in r²SCAN+rVV10 is usually too narrow, so it needn't be nearer the real one than the gap without."], "values": {"sites": {"Re": {"Vzz_1e21_V_per_m2": -6.51, "asymmetry": 0.51, "Vzz_axis": "at right angles to c", "isotope": "187Re", "quadrupole_coupling_size_MHz": 305, "highest_NQR_line_MHz": 87.5}, "Te": {"Vzz_1e21_V_per_m2": -93.4, "asymmetry": 0.15}, "S": {"Vzz_1e21_V_per_m2": -5.95, "asymmetry": 0.15, "isotope": "33S", "quadrupole_coupling_size_MHz": 9.98, "highest_NQR_line_MHz": 5.01}, "Cl1": {"Vzz_1e21_V_per_m2": 16.9, "asymmetry": 0.62, "isotope": "35Cl", "quadrupole_coupling_size_MHz": 33.5, "highest_NQR_line_MHz": 17.8}, "Cl2": {"Vzz_1e21_V_per_m2": 17.5, "asymmetry": 0.6, "isotope": "35Cl", "quadrupole_coupling_size_MHz": 34.5, "highest_NQR_line_MHz": 18.3}, "Cl3": {"Vzz_1e21_V_per_m2": 26.4, "asymmetry": 0.13, "isotope": "35Cl", "quadrupole_coupling_size_MHz": 52.1, "highest_NQR_line_MHz": 26.1}, "Cl4": {"Vzz_1e21_V_per_m2": 27.2, "asymmetry": 0.07, "isotope": "35Cl", "quadrupole_coupling_size_MHz": 53.7, "highest_NQR_line_MHz": 26.9}}}, "structure": {"cell": {"a": 10.836, "c": 13}, "sites": [["Re", "8g", 0.0246, 0.1218, 0.0752], ["Te", "8g", 0.1892, 0.3006, 0.133], ["S", "8g", 0.0341, 0.1691, 0.9025], ["Cl", "8g", 0.0469, 0.1461, 0.2623], ["Cl", "8g", 0.0719, 0.6741, 0.0906], ["Cl", "8g", 0.1098, 0.7681, 0.5182], ["Cl", "8g", 0.13, 0.3073, 0.6796]], "relaxed_in": "r²SCAN+rVV10", "starting_structure": "a calculated one from the Materials Project"}, "ground_state": {"method": "r²SCAN+rVV10", "program": "dft", "energy_above_hull_meV_per_atom": 0, "magnetic_order": "none"}, "notes_on_the_results": {"notes": ["By Löwdin's projections, Re's d orbitals hold 5.81 electrons, and dxy + dx²−y² − (dxz + dyz)/2 − dz² is −0.13, with z along the axis of Vzz. These counts move charge from anions to cations, so they compare only between sites with like neighbours, and to about 0.03 electron. A positive imbalance makes Vzz more positive, but uneven p orbitals, which aren't counted, often outweigh it."]}, "run_times": {"this_property": ["r²SCAN+rVV10 single point with electric field gradients (28 atoms, 4×4×4 k-mesh, 800 eV cutoff): 49 s on 16 vCPUs (AMD EPYC).", "r²SCAN+rVV10 single point (28 atoms, 4×4×4 k-mesh): 21 s on 16 vCPUs (AMD EPYC).", "Together these used 19 vCPU-minutes."]}}